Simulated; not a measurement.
{"formula": "NdNi2Sb2", "space_group": "P4/nmm", "property": "orbital make-up of the electronic states", "method": {"name": "r²SCAN, with Löwdin's projections of the states", "program": "our DFT code", "known_error": "In our tests on 61 crystals, our DFT code and VASP agreed within 0.05 eV on a centre and 1 point on a share nine times in ten, but another choice of orbitals often changes a share by 10 to 60% of itself, and typically moves a centre by 0.1 eV, or by 0.3 for an early metal's d and 0.7 for a metal's p."}, "notes": ["Our DFT code projects the states on free atoms' orbitals, made orthogonal by Löwdin's method, and our own script averages over energy, so counts and shares are approximate.", "A shell's centre is the mean energy of the middle 80% of its filled states, over all its element's atoms, and its marks are the means around their 10% and 90% points. Its count includes its share of the bonds, so a formally empty shell has one too.", "Energies are from the Fermi level, and states are counted down to −12 eV, or −17 for Nd 5d, Sb 5s and Sb 5p. A shell may have gaps between its marks, so its centre is a mean and needn't be a level. Weight in a distant band can pull a mark far out, and the centre too.", "Densities of states are of both spins, and are converged to about 5%, except beside narrow peaks and in dips. Those at the Fermi level are averaged over about 0.1 eV, so beside a steep edge they take in its tail.", "The rest of the states lies in shells that aren't named, such as most elements' outer s, or in no orbital, as between the atoms. Most metals' empty p shells aren't projected on, so their neighbours' counts and shares take in part of that weight.", "The d shell of Nd is wide enough to take in part of the neighbours' states, so its weight in the filled states and at the Fermi level can be too high.", "These states are calculated without spin–orbit coupling, which would split Sb 5p.", "The remaining notes are on the crystal's structure and ground state.", "Nd is calculated as trivalent, with its 4f electrons held in the core, so their moment and levels are left out. Its PAW file is pslibrary's, regenerated with an added f projector that was set by agreement with VASP.", "The ground state's values with spin–orbit coupling are our DFT code's without it, plus the changes that VASP finds in r²SCAN, since our DFT code can't add it with our PAW files that hold 4f electrons in the core."], "caution": "The crystal's structure or ground state is in some doubt; see the notes after the results.", "structure": {"origin_choice": 2, "cell": {"a": 4.454, "c": 9.955}, "sites": [["Nd", "2c", 0.25, 0.25, 0.2385], ["Ni", "2a", 0.75, 0.25, 0], ["Ni", "2c", 0.25, 0.25, 0.6228], ["Sb", "2b", 0.75, 0.25, 0.5], ["Sb", "2c", 0.25, 0.25, 0.8742]], "relaxed_in": "r²SCAN", "starting_structure": "a calculated one from the Materials Project"}, "values": {"filled_shells": {"Nd 5d": {"electrons_per_atom": 2.4, "centre_eV": -2.68, "lower_mark_eV": null, "upper_mark_eV": -0.4}, "Ni 3d": {"electrons_per_atom": 9.0, "centre_eV": -1.98, "lower_mark_eV": -3.5, "upper_mark_eV": -0.9}, "Sb 5s": {"electrons_per_atom": 1.6, "centre_eV": -10.19, "lower_mark_eV": -11.9, "upper_mark_eV": -5.2}, "Sb 5p": {"electrons_per_atom": 3.6, "centre_eV": -3.97, "lower_mark_eV": -6.4, "upper_mark_eV": -1.3}}, "states_at_the_fermi_level_per_eV_per_atom": 0.41, "mean_states_per_eV_per_atom_in_ranges_from_the_fermi_level": {"−1.5 to 0 eV": 0.84, "−0.3 to 0 eV": 0.51, "0 to 0.3 eV": 0.36, "0 to 1.5 eV": 0.32}, "shares_at_the_fermi_level_percent": {"Ni 3d": 45, "Sb 5p": 24, "Nd 5d": 21, "Sb 5s": 3, "the rest": 6}, "states_at_the_fermi_level_per_eV_per_atom_of_its_element": {"Nd 5d": 0.44, "Ni 3d": 0.46, "Sb 5s": 0.032, "Sb 5p": 0.24}}, "ground_state": {"method": "r²SCAN", "program": "our DFT code", "energy_above_hull_meV_per_atom": 0, "magnetic_order_without_4f_moments": "none"}, "notes_on_the_results": {"notes": ["Part of Nd 5d lies far down, among the s bands, which pull its lower mark down to −8.0 eV, so that isn't given as a value.", "Within 1.5 eV of the Fermi level the density of states, per eV and atom and averaged over about 0.1 eV, is highest (2.17) at the lower end of that range. Within 1.5 eV of the Fermi level it is lowest (0.25) at +1.00 eV.", "The remaining notes are on the crystal's structure and ground state.", "Learned potentials relaxed some other structures of this formula and put them higher, and DFT didn't calculate them, so one may still be lower."]}, "run_times": {"this_property": ["Our DFT code, r²SCAN single point with density of states (10 atoms, 256 k-points, 1,575-point k-mesh for the density of states): 24 s on 16 vCPUs (AMD EPYC)."]}}